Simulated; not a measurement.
{"formula": "VPt2", "space_group": "Immm", "property": "magnetic order and moments", "units": {"net spin moment": "μB per formula unit", "spin moment of V": "μB"}, "notes": ["An atom's calculated moment is the spin within a sphere whose radius is about 0.4 of its shortest bond. That isn't what is measured: in an ionic crystal it leaves out part of the ion's spin, a tenth in one test. So no difference from a measured moment is worked out.", "The measured volume is a single paper's, mostly at room temperature, and other papers' can differ from it by 1 or 2%.", "A ground state's magnetic order is among collinear orders.", "A ground state's net spin moment is of the spins alone.", "A ground state's spin moment of V is of the spin within an atomic sphere.", "A hybrid's magnetic order is among a few collinear orders from r²SCAN's search.", "The starting structure is a measured one from the Crystallography Open Database, with 3 atoms in the primitive cell.", "Each ground state has the lowest of a few collinear magnetic orders, which needn't be the real crystal's.", "A method without structure_from relaxed the crystal itself. Its time sums all of its runs on this crystal, with any search of magnetic orders. A method with structure_from starts from that ground state, whose runs its time leaves out, and so does one with relaxed_again_from, which then relaxes the crystal by its own method. Runs on elements and free atoms, which many crystals share, are mostly left out too. Machines differ, so like runs' times can differ severalfold. K-points are counted before symmetry."], "calculated": {"the local density approximation": [{"method": "LDA", "program": "our DFT code", "values": {"magnetic order": "none", "net spin moment": 0.0, "spin moment of V": 0.0}, "volume_above_measured_percent": -3.5, "vCPU_hours": 0.19, "longest_run": "Our DFT code, LDA single point (6 atoms, 512 k-points, spin-polarised, light settings): 18 s on 4 vCPUs (Intel Xeon)"}], "GGAs": [{"method": "AM05", "program": "VASP 6.6.1", "values": {"magnetic order": "none", "net spin moment": 0.0, "spin moment of V": 0.0}, "volume_above_measured_percent": -2.1}, {"method": "BLYP", "program": "our DFT code", "values": {"magnetic order": "none", "net spin moment": 0.0, "spin moment of V": 0.0}, "volume_above_measured_percent": 7.6, "vCPU_hours": 0.26, "longest_run": "Our DFT code, BLYP relaxation (3 atoms, 4,608 k-points, 6 steps): 16 s on 16 vCPUs (Intel Xeon)"}, {"method": "PBE", "program": "VASP 6.6.1", "values": {"magnetic order": "none", "net spin moment": 0.0, "spin moment of V": 0.0}, "volume_above_measured_percent": 2.2}, {"method": "PBE", "program": "our DFT code", "values": {"magnetic order": "none", "net spin moment": 0.0, "spin moment of V": 0.0}, "volume_above_measured_percent": 2.2, "vCPU_hours": 0.2, "longest_run": "Our DFT code, PBE single point (6 atoms, 512 k-points, spin-polarised, light settings): 22 s on 4 vCPUs (Intel Xeon)"}, {"method": "PBEsol", "program": "our DFT code", "values": {"magnetic order": "none", "net spin moment": 0.0, "spin moment of V": 0.0}, "volume_above_measured_percent": -1.5, "vCPU_hours": 0.18, "longest_run": "Our DFT code, PBEsol single point (6 atoms, 512 k-points, spin-polarised, light settings): 14 s on 4 vCPUs (Intel Xeon)"}, {"method": "PBEsol", "program": "VASP 6.6.1", "values": {"magnetic order": "none", "net spin moment": 0.0, "spin moment of V": 0.0}, "volume_above_measured_percent": -1.5}, {"method": "revPBE", "program": "our DFT code", "values": {"magnetic order": "none", "net spin moment": 0.0, "spin moment of V": 0.0}, "volume_above_measured_percent": 3.5, "vCPU_hours": 0.22, "longest_run": "Our DFT code, revPBE single point (6 atoms, 480 k-points, spin-polarised, light settings): 18 s on 4 vCPUs (Intel Xeon)"}, {"method": "RPBE", "program": "our DFT code", "values": {"magnetic order": "none", "net spin moment": 0.0, "spin moment of V": 0.0}, "volume_above_measured_percent": 4.0, "vCPU_hours": 0.19, "longest_run": "Our DFT code, RPBE single point (6 atoms, 480 k-points, spin-polarised, light settings): 22 s on 4 vCPUs (Intel Xeon)"}], "GGAs with dispersion forces": [{"method": "BEEF-vdW", "program": "VASP 6.6.1", "values": {"magnetic order": "none", "net spin moment": 0.0, "spin moment of V": 0.0}, "volume_above_measured_percent": 3.5}, {"method": "optB86b-vdW", "program": "VASP 6.6.1", "values": {"magnetic order": "none", "net spin moment": 0.0, "spin moment of V": 0.0}, "volume_above_measured_percent": 0.4}, {"method": "optB88-vdW", "program": "VASP 6.6.1", "values": {"magnetic order": "none", "net spin moment": 0.0, "spin moment of V": 0.0}, "volume_above_measured_percent": 2.4}, {"method": "PBE+D3", "program": "our DFT code", "values": {"magnetic order": "none", "net spin moment": 0.0, "spin moment of V": 0.0}, "volume_above_measured_percent": -1.2, "vCPU_hours": 0.22, "longest_run": "Our DFT code, PBE+D3 relaxation (3 atoms, 4,608 k-points, 6 steps): 17 s on 16 vCPUs (AMD EPYC)"}, {"method": "rev-vdW-DF2", "program": "VASP 6.6.1", "values": {"magnetic order": "none", "net spin moment": 0.0, "spin moment of V": 0.0}, "volume_above_measured_percent": 0.6}, {"method": "revPBE+D3", "program": "our DFT code", "values": {"magnetic order": "none", "net spin moment": 0.0, "spin moment of V": 0.0}, "volume_above_measured_percent": -2.9, "vCPU_hours": 0.2, "longest_run": "Our DFT code, revPBE+D3 relaxation (3 atoms, 5,488 k-points, 6 steps): 16 s on 16 vCPUs (Intel Xeon)"}, {"method": "rVV10", "program": "VASP 6.6.1", "values": {"magnetic order": "none", "net spin moment": 0.0, "spin moment of V": 0.0}, "volume_above_measured_percent": 5.2}, {"method": "vdW-DF-cx", "program": "VASP 6.6.1", "values": {"magnetic order": "none", "net spin moment": 0.0, "spin moment of V": 0.0}, "volume_above_measured_percent": -0.9}, {"method": "vdW-DF2", "program": "VASP 6.6.1", "qualified_as": {"magnetic order": "undecided"}, "values": {"magnetic order": "none", "net spin moment": 0.0, "spin moment of V": 0.0}, "volume_above_measured_percent": 11.4}, {"method": "vdW-DF3-opt2", "program": "VASP 6.6.1", "values": {"magnetic order": "none", "net spin moment": 0.0, "spin moment of V": 0.0}, "volume_above_measured_percent": 0.3}], "meta-GGAs": [{"method": "LAK", "program": "VASP 6.6.1", "qualified_as": {"net spin moment": "in its own antiferromagnetic order"}, "values": {"magnetic order": "antiferromagnetic", "net spin moment": 0.0, "spin moment of V": 1.35}, "volume_above_measured_percent": 5.4}, {"method": "MS2", "program": "VASP 6.6.1", "qualified_as": {"net spin moment": "in its own antiferromagnetic order"}, "notes": ["In our tests on magnetic metals, MS2's runs in VASP on one structure settled in states up to 0.17 eV per atom apart."], "values": {"magnetic order": "antiferromagnetic", "net spin moment": 0.0, "spin moment of V": 0.93}, "volume_above_measured_percent": -0.7}, {"method": "revTPSS", "program": "VASP 6.6.1", "values": {"magnetic order": "none", "net spin moment": 0.0, "spin moment of V": 0.0}, "volume_above_measured_percent": -1.4}, {"method": "r²SCAN", "program": "our DFT code", "qualified_as": {"net spin moment": "in its own antiferromagnetic order"}, "notes": ["In our tests r²SCAN made most magnetic metals' net moments too large, a few by over half. A weak moment can be several times too large, and even a large one may not be real."], "values": {"magnetic order": "antiferromagnetic", "net spin moment": 0.0, "spin moment of V": 1.1}, "volume_above_measured_percent": 1.1, "vCPU_hours": 1.1, "longest_run": "Our DFT code, r²SCAN single point (6 atoms, 480 k-points, spin-polarised, light settings): 65 s on 4 vCPUs (Intel Xeon)"}, {"method": "r²SCAN", "program": "VASP 6.6.1", "qualified_as": {"net spin moment": "in its own antiferromagnetic order"}, "notes": ["In our tests r²SCAN made most magnetic metals' net moments too large, a few by over half. A weak moment can be several times too large, and even a large one may not be real."], "values": {"magnetic order": "antiferromagnetic", "net spin moment": 0.0, "spin moment of V": 1.12}, "volume_above_measured_percent": 1.2}, {"method": "r²SCAN", "program": "ABINIT 10.8.3", "qualified_as": {"net spin moment": "in its own antiferromagnetic order"}, "notes": ["In our tests r²SCAN made most magnetic metals' net moments too large, a few by over half. A weak moment can be several times too large, and even a large one may not be real."], "values": {"magnetic order": "antiferromagnetic", "net spin moment": 0.0, "spin moment of V": 1.13}, "volume_above_measured_percent": 1.8}, {"method": "r²SCAN+D3", "program": "our DFT code", "qualified_as": {"net spin moment": "in its own antiferromagnetic order"}, "notes": ["In our tests, without D3, r²SCAN made most magnetic metals' net moments too large, a few by over half. A weak moment can be several times too large, and even a large one may not be real."], "values": {"magnetic order": "antiferromagnetic", "net spin moment": 0.0, "spin moment of V": 1.02}, "volume_above_measured_percent": -0.5, "vCPU_hours": 0.56, "longest_run": "Our DFT code, r²SCAN+D3 relaxation (3 atoms, 960 k-points, spin-polarised, 6 steps): 26 s on 4 vCPUs (Intel Xeon)"}, {"method": "r²SCAN+D4", "program": "our DFT code", "qualified_as": {"net spin moment": "in its own antiferromagnetic order"}, "notes": ["In our tests, without D4, r²SCAN made most magnetic metals' net moments too large, a few by over half. A weak moment can be several times too large, and even a large one may not be real."], "values": {"magnetic order": "antiferromagnetic", "net spin moment": 0.0, "spin moment of V": 1.06}, "volume_above_measured_percent": 0.3, "vCPU_hours": 0.61, "longest_run": "Our DFT code, r²SCAN+D4 single point (6 atoms, 480 k-points, spin-polarised, light settings): 46 s on 4 vCPUs (Intel Xeon)"}, {"method": "r²SCAN+rVV10", "program": "our DFT code", "qualified_as": {"net spin moment": "in its own antiferromagnetic order"}, "notes": ["In our tests, without rVV10, r²SCAN made most magnetic metals' net moments too large, a few by over half. A weak moment can be several times too large, and even a large one may not be real."], "values": {"magnetic order": "antiferromagnetic", "net spin moment": 0.0, "spin moment of V": 1.02}, "volume_above_measured_percent": 0.0, "vCPU_hours": 0.79, "longest_run": "Our DFT code, r²SCAN+rVV10 single point with band energies (6 atoms, 972 k-points, bands at 654 k-points, spin-polarised): 33 s on 16 vCPUs (AMD EPYC)"}, {"method": "SCAN", "program": "VASP 6.6.1", "qualified_as": {"net spin moment": "in its own antiferromagnetic order"}, "values": {"magnetic order": "antiferromagnetic", "net spin moment": 0.0, "spin moment of V": 0.98}, "volume_above_measured_percent": -1.2}], "hybrid functionals": [{"method": "B3LYP", "program": "our DFT code", "qualified_as": {"magnetic order": "its energy against the other sort of order wasn't established", "net spin moment": "in its own antiferromagnetic order"}, "values": {"magnetic order": "antiferromagnetic", "net spin moment": 0.0, "spin moment of V": 1.74}, "volume_above_measured_percent": 7.4, "vCPU_hours": 21, "longest_run": "Our DFT code, B3LYP relaxation (6 atoms, 288 k-points, spin-polarised, 6 steps): 37 min on 16 vCPUs (Intel Xeon)"}, {"method": "HSE06", "program": "our DFT code", "qualified_as": {"magnetic order": "its energy against the other sort of order wasn't established", "net spin moment": "in its own antiferromagnetic order"}, "values": {"magnetic order": "antiferromagnetic", "net spin moment": 0.0, "spin moment of V": 1.63}, "volume_above_measured_percent": 1.7, "vCPU_hours": 11, "longest_run": "Our DFT code, HSE06 relaxation (6 atoms, 288 k-points, spin-polarised, 5 steps): 23 min on 16 vCPUs (Intel Xeon)"}, {"method": "HSE06+D3", "program": "our DFT code", "qualified_as": {"magnetic order": "its energy against the other sort of order wasn't established", "net spin moment": "in its own antiferromagnetic order"}, "values": {"magnetic order": "antiferromagnetic", "net spin moment": 0.0, "spin moment of V": 1.39}, "volume_above_measured_percent": -3.3, "vCPU_hours": 13, "longest_run": "Our DFT code, HSE06+D3 relaxation (6 atoms, 288 k-points, spin-polarised, 5 steps): 22 min on 16 vCPUs (Intel Xeon)"}, {"method": "HSEsol", "program": "our DFT code", "qualified_as": {"magnetic order": "its energy against the other sort of order wasn't established", "net spin moment": "in its own antiferromagnetic order"}, "values": {"magnetic order": "antiferromagnetic", "net spin moment": 0.0, "spin moment of V": 1.4}, "volume_above_measured_percent": -1.4, "vCPU_hours": 10, "longest_run": "Our DFT code, HSEsol relaxation (6 atoms, 288 k-points, spin-polarised, 5 steps): 17 min on 16 vCPUs (AMD EPYC)"}, {"method": "PBE0", "program": "our DFT code", "qualified_as": {"magnetic order": "its energy against the other sort of order wasn't established", "net spin moment": "in its own antiferromagnetic order"}, "values": {"magnetic order": "antiferromagnetic", "net spin moment": 0.0, "spin moment of V": 1.66}, "volume_above_measured_percent": 2.0, "vCPU_hours": 12, "longest_run": "Our DFT code, PBE0 relaxation (6 atoms, 288 k-points, spin-polarised, 5 steps): 16 min on 16 vCPUs (AMD EPYC)"}, {"method": "r²SCAN0", "program": "our DFT code", "qualified_as": {"magnetic order": "its energy against the other sort of order wasn't established", "net spin moment": "in its own antiferromagnetic order"}, "values": {"magnetic order": "antiferromagnetic", "net spin moment": 0.0, "spin moment of V": 1.83}, "volume_above_measured_percent": 2.2, "vCPU_hours": 16, "longest_run": "Our DFT code, r²SCAN0 relaxation (6 atoms, 288 k-points, spin-polarised, 5 steps): 35 min on 16 vCPUs (AMD EPYC)"}, {"method": "r²SCANh", "program": "our DFT code", "qualified_as": {"magnetic order": "its energy against the other sort of order wasn't established", "net spin moment": "in its own antiferromagnetic order"}, "values": {"magnetic order": "antiferromagnetic", "net spin moment": 0.0, "spin moment of V": 1.45}, "volume_above_measured_percent": 1.1, "vCPU_hours": 7.7, "longest_run": "Our DFT code, r²SCANh relaxation (6 atoms, 288 k-points, spin-polarised, 5 steps): 12 min on 16 vCPUs (AMD EPYC)"}]}, "without_a_value": [{"methods": ["PBE+U in our DFT code"], "why": "Our set-up doesn't run it: PBE+U's Hubbard U and elements' energies were fitted to oxides, and don't hold in an alloy."}]}